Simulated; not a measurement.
{"formula": "C3H10NO3P", "space_group": "P2_1", "property": "orbital make-up of the electronic states", "method": {"name": "r²SCAN+rVV10, with Löwdin's projections of the states", "program": "our DFT code", "known_error": "In our tests on 61 crystals, our DFT code and VASP agreed within 0.05 eV on a centre and 1 point on a share nine times in ten, but another choice of orbitals often changes a share by 10 to 60% of itself, and typically moves a centre by 0.1 eV, or by 0.3 for an early metal's d and 0.7 for a metal's p."}, "notes": ["Our DFT code projects the states on free atoms' orbitals, made orthogonal by Löwdin's method, and our own script averages over energy, so counts and shares are approximate.", "A shell's centre is the mean energy of the middle 80% of its filled states, over all its element's atoms, and its marks are the means around their 10% and 90% points. Its count includes its share of the bonds, so a formally empty shell has one too.", "What a shell has below the lowest energy that is counted, as in the 2s bands of N, O and F, is left out, so its count can be short.", "Energies are from the valence-band top, and states are counted down to −12 eV. A shell may have gaps between its marks, so its centre is a mean and needn't be a level. Weight in a distant band can pull a mark far out, and the centre too.", "The shares of the highest filled and the lowest empty state are means over any states that are degenerate with them. Those within 0.3 eV can differ, since a flatter band nearby can outweigh that state.", "The remaining notes are on the crystal's structure and ground state.", "In a crystal of molecules, the gap in r²SCAN+rVV10 was typically 35 to 45% narrower than by G₀W₀ in our tests."], "caution": "Some of these results are doubtful; see the notes after them.", "values": {"filled_shells": {"C 2p": {"electrons_per_atom": 3.2, "centre_eV": -3.78, "lower_mark_eV": -7.8, "upper_mark_eV": -1.4}, "H 1s": {"electrons_per_atom": 0.6, "centre_eV": -5.02, "lower_mark_eV": -9.8, "upper_mark_eV": -1.8}, "P 3p": {"electrons_per_atom": 1.4, "centre_eV": -4.87, "lower_mark_eV": -9.4, "upper_mark_eV": -2.1}, "O 2p": {"electrons_per_atom": 5.0, "centre_eV": -2.35, "lower_mark_eV": -6.6, "upper_mark_eV": -0.3}, "N 2p": {"electrons_per_atom": 4.0, "centre_eV": -6.38, "lower_mark_eV": -8.9, "upper_mark_eV": -2.5}}, "shares_within_0.3_eV_of_the_valence_band_top_percent": {"O 2p": 80, "C 2p": 10, "N 2p": 3, "H 1s": 2, "P 3p": 1, "the rest": 3}, "shares_within_0.3_eV_of_the_conduction_band_bottom_percent": {"H 1s": 40, "C 2p": 11, "P 3p": 4, "O 2p": 3, "N 2p": 1, "the rest": 42}, "shares_of_the_highest_filled_state_percent": {"O 2p": 78, "C 2p": 15, "H 1s": 1, "N 2p": 1, "P 3p": 1, "the rest": 4}, "shares_of_the_lowest_empty_state_percent": {"H 1s": 41, "C 2p": 11, "P 3p": 3, "O 2p": 2, "N 2p": 1, "the rest": 42}}, "structure": {"cell": {"a": 9.326, "b": 6.21, "c": 10.539, "beta": 105.37}, "sites": [["C", "2a", 0.1023, 0, 0.0606], ["C", "2a", 0.1969, 0.8269, 0.737], ["C", "2a", 0.204, 0.1507, 0.1586], ["C", "2a", 0.2262, 0.0788, 0.3011], ["C", "2a", 0.3346, 0.8371, 0.8527], ["C", "2a", 0.3653, 0.6301, 0.9331], ["H", "2a", -0.0045, 0.981, 0.0838], ["H", "2a", 0.0405, 0.6876, 0.2707], ["H", "2a", 0.0814, 0.065, 0.9613], ["H", "2a", 0.1012, 0.7764, 0.7718], ["H", "2a", 0.1106, 0.6354, 0.5687], ["H", "2a", 0.1183, 0.0571, 0.3221], ["H", "2a", 0.1507, 0.8397, 0.0625], ["H", "2a", 0.1562, 0.3128, 0.1488], ["H", "2a", 0.2486, 0.5168, 0.6783], ["H", "2a", 0.2644, 0.4012, 0.3589], ["H", "2a", 0.2674, 0.5785, 0.9636], ["H", "2a", 0.287, 0.2266, 0.4867], ["H", "2a", 0.288, 0.718, 0.5858], ["H", "2a", 0.3124, 0.1639, 0.1372], ["H", "2a", 0.3189, 0.9702, 0.9156], ["H", "2a", 0.3986, 0.4981, 0.8785], ["H", "2a", 0.4186, 0.2513, 0.4117], ["H", "2a", 0.4304, 0.8809, 0.8163], ["H", "2a", 0.4546, 0.656, 1.0222], ["H", "2a", 0.458, 0.2638, 0.7018], ["P", "2a", 0.1465, 0.0867, 0.653], ["P", "2a", 0.3229, 0.8218, 0.3443], ["O", "2a", 0.0453, 0.0348, 0.5208], ["O", "2a", 0.0699, 0.2163, 0.746], ["O", "2a", 0.2089, 0.6464, 0.2939], ["O", "2a", 0.2867, 0.211, 0.653], ["O", "2a", 0.3962, 0.816, 0.4903], ["O", "2a", 0.441, 0.8279, 0.2614], ["N", "2a", 0.2135, 0.6646, 0.6377], ["N", "2a", 0.304, 0.2489, 0.3939]], "relaxed_in": "r²SCAN+rVV10", "starting_structure": "a measured one from the Crystallography Open Database"}, "ground_state": {"method": "r²SCAN+rVV10", "program": "our DFT code", "energy_above_hull_meV_per_atom": 69, "magnetic_order": "none"}, "notes_on_the_results": {"notes": ["The rest of the states lies in shells that aren't named, such as most elements' outer s, or in no orbital, as between the atoms. At the conduction-band bottom it is so large that the named shells are a poor description."]}, "run_times": {"this_property": ["Our DFT code, r²SCAN+rVV10 single point with density of states (72 atoms, 36 k-points, 378-point k-mesh for the density of states): 3.2 min on 16 vCPUs (AMD EPYC)."]}}